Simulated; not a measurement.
{"formula": "SrMgB2O5", "space_group": "P2_1/c", "property": "point defect", "of": {"defect": "F on O's site", "site": ["O", "4e", 0.1281, 0.1817, 0.8845]}, "method": {"name": "HSE06 supercell at one k-point, with the atoms held where r²SCAN left them after a search in PBEsol, and corrected for its size", "program": "VASP 6.6.1, with our DFT code for the band gap and the permittivities, and pydefect 0.10.1 for the correction"}, "notes": ["Only the nearest neighbours are listed, so longer bonds may be left out.", "The remaining notes are on the crystal's structure and ground state.", "The gap in r²SCAN is typically 20 to 30% too narrow, by our tests."], "caution": "Some of these results are doubtful; see the notes after them.", "structure": {"cell": {"a": 6.466, "b": 5.333, "c": 12.036, "beta": 102.59}, "sites": [["Sr", "4e", 0.1852, 0.1097, 0.1905], ["Mg", "4e", 0.347, 0.5857, 0.3945], ["B", "4e", 0.183, 0.0904, 0.4325], ["B", "4e", 0.3558, 0.6334, 0.1172], ["O", "4e", 0.1281, 0.1817, 0.8845], ["O", "4e", 0.1514, 0.6226, 0.8699], ["O", "4e", 0.2849, 0.082, 0.5493], ["O", "4e", 0.3774, 0.6036, 0.2303], ["O", "4e", 0.3978, 0.6493, 0.5666]], "relaxed_in": "r²SCAN", "starting_structure": "a calculated one from the Materials Project"}, "values": {"host_band_gap_eV": 6.62, "stable_charges": [1, -1], "transition_levels": [{"charges": "+1/-1", "above_valence_band_eV": 4.73, "below_conduction_band_eV": 1.9}]}, "ground_state": {"method": "r²SCAN", "program": "our DFT code", "energy_above_hull_meV_per_atom": 0, "magnetic_order": "none"}, "notes_on_the_results": {"notes": ["Charges from +1 to −1 were calculated, in a supercell of 144 atoms whose images lie 12.4 Å apart. There, at one mean-value k-point, away from Γ, VASP relaxed 13 defect structures with PBEsol, and then, with r²SCAN, the best at each charge that the defect held. A relaxation stops, often at its first step in the second functional, once it is predicted to gain under 4 meV more in the first or 8 meV in the second, and that gain is counted. One that runs out of steps may have up to 50 meV left. The size correction (after Kumagai and Oba) uses a static permittivity of 6.9 to 9.0 by axis. Of three sites it is on the one that is lowest at a charge of +1, by 0.11 and 1.08 eV in PBEsol. Its other charges were started only there, and on another site its levels may differ. Of the five sites that O has, only three were calculated.", "VASP then ran HSE06 on three of the defect's structures and on the perfect cell, with the atoms held. Those are the states that were stable in r²SCAN or might become so, and the hybrid hasn't tested any other charge. The valence-band top is the perfect cell's highest level, moved by r²SCAN's step from its k-point to the true top, and the gap of 6.6 eV is HSE06's by our DFT code.", "As the Fermi level rises through the gap, the defect's charge goes from +1 to −1. (+1/−1) lies 4.73 eV above the valence-band top and 1.90 eV below the conduction-band bottom. It takes more than one electron at once (negative U), and there the charge 0 lies 0.71 eV higher.", "Counting from the valence-band top, the study from r²SCAN's energies, in the same gap, has (+1/−1) at 4.68 eV.", "At a charge of +1, it has 1 B at 1.44 Å, where O had 1 B at 1.36 Å and 1 Mg at 1.99 Å (of which 1 Mg is now 2.28 Å away). At a charge of −1, it has 1 Mg at 1.91 Å and 2 Sr at 2.40 to 2.51 Å, where O had 1 B at 1.36 Å, 1 Mg at 1.99 Å and 2 Sr at 2.56 to 2.68 Å (of which 1 B is now 2.61 Å away), and lies 0.4 Å off the site, and one B atom has moved 1.1 Å away from the defect's site.", "HSE06 often makes so wide a gap too narrow, by a few tenths of an eV or, in the widest, by over 2 eV, so levels may lie further from one edge or both than is given, and one just inside the true gap may be missed."], "on_the_method": {"known_error": "Twenty donors' levels were 0.13 eV from measured ones on average, but the eight deeper than 0.1 eV were 0.3 off and the worst 1.2."}}, "run_times": {"this_property": ["Our DFT code, r²SCAN single point (36 atoms, 24 k-points): 11 s on 4 vCPUs (AMD EPYC).", "Our DFT code, HSE06 single point with band energies (36 atoms, 12 k-points, bands at 2 k-points): 89 s on 16 vCPUs (AMD EPYC).", "Our DFT code, r²SCAN single point with band energies (36 atoms, 60 k-points, bands at 4 k-points): 10 s on 16 vCPUs (AMD EPYC).", "Our DFT code, r²SCAN DFPT Γ-point phonons, permittivity and Born charges with their ground state (36 atoms, 24 k-points, further k-points of its own for the field's response): 1.8 min on 16 vCPUs (AMD EPYC).", "pydefect, finite-size charge corrections, 14 runs: 2 to 3 s each on 4 vCPUs, summing to 32 s.", "Its runs, timed or not, include those on the perfect crystal, and the semilocal search for the defect's structures."]}}